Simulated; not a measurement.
{"formula": "TiVC2", "space_group": "P6_3/mmc", "property": "orbital make-up of the electronic states", "method": {"name": "r²SCAN, with Löwdin's projections of the states", "program": "our DFT code", "known_error": "In our tests on 61 crystals, our DFT code and VASP agreed within 0.05 eV on a centre and 1 point on a share nine times in ten, but another choice of orbitals often changes a share by 10 to 60% of itself, and typically moves a centre by 0.1 eV, or by 0.3 for an early metal's d and 0.7 for a metal's p."}, "notes": ["Our DFT code projects the states on free atoms' orbitals, made orthogonal by Löwdin's method, and our own script averages over energy, so counts and shares are approximate.", "A shell's centre is the mean energy of the middle 80% of its filled states, over all its element's atoms, and its marks are the means around their 10% and 90% points. Its count includes its share of the bonds, so a formally empty shell has one too.", "Energies are from the Fermi level, and states are counted down to −17 eV. A shell may have gaps between its marks, so its centre is a mean and needn't be a level. Weight in a distant band can pull a mark far out, and the centre too.", "Densities of states are of both spins, and are converged to about 5%, except beside narrow peaks and in dips. Those at the Fermi level are averaged over about 0.1 eV, so beside a steep edge they take in its tail.", "The rest of the states lies in shells that aren't named, such as most elements' outer s, or in no orbital, as between the atoms. Most metals' empty p shells aren't projected on, so their neighbours' counts and shares take in part of that weight."], "caution": "The crystal's structure or ground state is in some doubt; see the notes after the results.", "structure": {"cell": {"a": 2.995, "c": 9.782}, "sites": [["Ti", "2a", 0, 0, 0], ["V", "2c", "1/3", "2/3", 0.25], ["C", "4f", "1/3", "2/3", 0.6289]], "relaxed_in": "r²SCAN", "starting_structure": "a calculated one from the Alexandria database"}, "values": {"filled_shells": {"Ti 3d": {"electrons_per_atom": 2.8, "centre_eV": null, "lower_mark_eV": null, "upper_mark_eV": -1.4}, "V 3d": {"electrons_per_atom": 3.8, "centre_eV": -3.03, "lower_mark_eV": null, "upper_mark_eV": -0.3}, "C 2p": {"electrons_per_atom": 3.3, "centre_eV": -3.79, "lower_mark_eV": -5.8, "upper_mark_eV": -1.6}}, "states_at_the_fermi_level_per_eV_per_atom": 0.48, "mean_states_per_eV_per_atom_in_ranges_from_the_fermi_level": {"−1.5 to 0 eV": 0.27, "−0.3 to 0 eV": 0.52, "0 to 0.3 eV": 0.32, "0 to 1.5 eV": 0.38}, "shares_at_the_fermi_level_percent": {"V 3d": 59, "C 2p": 28, "Ti 3d": 10, "the rest": 2}, "states_at_the_fermi_level_per_eV_per_atom_of_its_element": {"Ti 3d": 0.2, "V 3d": 1.15, "C 2p": 0.27}}, "ground_state": {"method": "r²SCAN", "program": "our DFT code", "energy_above_hull_meV_per_atom": 85, "magnetic_order": "ferromagnetic"}, "notes_on_the_results": {"notes": ["Part of Ti 3d lies far down, among the s bands, which pull its lower mark down to −8.9 eV, and can pull its centre too, which comes out at −3.63 eV, so neither is given as a value.", "Part of V 3d lies far down, among the s bands, which pull its lower mark down to −7.7 eV, so that isn't given as a value.", "Within 1.5 eV of the Fermi level the density of states, per eV and atom and averaged over about 0.1 eV, is highest (0.70) at the upper end of that range. Within 1.5 eV of the Fermi level it is lowest (0.13) at −0.80 eV.", "The remaining notes are on the crystal's structure and ground state.", "Another structure of this formula, one from the Materials Project in space group R-3m, lies 61 meV per atom below the crystal.", "DFT often gives a metal weak moments that the real one lacks, so this one's may not be real."]}, "run_times": {"this_property": ["Our DFT code, r²SCAN single point with density of states (8 atoms, 784 k-points, 4,375-point k-mesh for the density of states, spin-polarised): 16 s on 16 vCPUs (AMD EPYC)."]}}